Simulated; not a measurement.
{"formula": "BaTiO3", "space_group": "P4mm", "property": "an insulator's quasiparticle gap, as photoemission measures it", "method": {"name": "G₀W₀, starting from the crystal as relaxed in r²SCAN", "program": "dft", "settings": {"start": "r²SCAN"}, "as_run": ["G₀W₀ from r²SCAN, by the DFT code, on the structure that r²SCAN relaxed in the DFT code, with the screening's full dependence on frequency and without spin–orbit coupling or phonons."], "by_quantity": ["band gap, least direct gap: G₀W₀ from r²SCAN"], "in_general": "One step of many-body perturbation theory corrects a starting functional's band edges for screened exchange and correlation. Excitons, phonons and spin–orbit coupling, which usually lower absorption edges, are left out. Started from r²SCAN it averaged 0.1 eV above 24 simple solids' measured gaps, and started from HSE06 0.3, scattering by 0.2. Those tests extrapolated the basis, where this calculation takes the DFT code's correction for it, and their errors needn't hold where compact d or f levels form a band edge. The DFT code calculates the quasiparticle levels. Our own scripts extrapolate them in k-points, apply the DFT code's correction for the incomplete basis, interpolate the corrections onto the crystal's denser bands, and for heavy atoms may estimate spin–orbit coupling from its effect in r²SCAN."}, "notes": ["G₀W₀ from r²SCAN, by the DFT code, on the structure that r²SCAN relaxed in the DFT code, with the screening's full dependence on frequency and without spin–orbit coupling or phonons."], "caution": "Some of these results are doubtful; see the notes after them.", "values": {"band_gap_by_G₀W₀_from_r²SCAN_in_eV": 3.34, "least_direct_gap_by_G₀W₀_from_r²SCAN_in_eV": 3.84, "excess_of_the_least_direct_gap_over_the_band_gap_by_G₀W₀_from_r²SCAN_in_eV": 0.5}, "structure": {"cell": {"a": 3.972, "c": 4.113}, "sites": [["Ba", "1a", 0, 0, 0], ["Ti", "1b", 0.5, 0.5, 0.4819], ["O", "1b", 0.5, 0.5, 0.0391], ["O", "2c", 0.5, 0, 0.5221]], "relaxed_in": "r²SCAN", "starting_structure": "a measured one from the Crystallography Open Database"}, "notes_on_the_results": {"notes": ["Band gap by G₀W₀: 3.34 eV, indirect, from A to Γ. The least direct gap is 3.84 eV, at Γ.", "In r²SCAN, G₀W₀'s two edge states lie 2.23 eV apart. With bare exact exchange in place of r²SCAN's exchange and correlation they would lie 14.4 eV apart, so screening takes back 11.1 eV. The quasiparticles' weights Z are 0.73 at the top and 0.75 at the bottom.", "Convergence: 128 k-points, with the screening and the empty bands cut off at 100 eV, give an unconverged 3.37 eV between the final edge states. Extrapolating the mesh, from 32 and 128 points, changes that by 0.00 eV. The DFT code's own correction for the incomplete basis, taken from two further runs on that finer mesh, one without it and one with it and with the program's own choice of bands and screening cutoff, changes those states' separation by −0.03 eV. The numerical error is about ±0.25 eV, mostly from the basis. That error's share from the basis isn't measured for this crystal, but is taken as 40% of the correction, and at least 0.25 eV.", "The compact d levels of Ti converge very slowly with the basis in GW, so where they form a band edge, the gap rests on the DFT code's correction for that basis, and may be off by a few tenths of an eV. But its accuracy isn't established for Ti, where the error may be larger. Spin–orbit coupling changes r²SCAN's gap by under 0.02 eV."], "on_the_method": {"caveats": ["The compact d levels of Ti converge very slowly with the basis in GW, so where they form a band edge, the gap rests on the DFT code's correction for that basis, and may be off by a few tenths of an eV. But its accuracy isn't established for Ti, where the error may be larger.", "The numerical error is about ±0.25 eV, mostly from the basis. That error's share from the basis isn't measured for this crystal, but is taken as 40% of the correction, and at least 0.25 eV."], "uncertainty_of_the_calculation": {"band gap": "0.25 eV"}}}, "run_times": {"this_calculation": ["G₀W₀@r²SCAN quasiparticle energies with their ground state, 2 runs (5 atoms, 167 bands, 100 eV screening cutoff): 39 s (32 k-points) and 4.0 min (128 k-points) on 4 vCPUs.", "G₀W₀@r²SCAN quasiparticle energies without the basis correction, with their ground state (5 atoms, 128 k-points, 167 bands, 100 eV screening cutoff): 32 s on 4 vCPUs (Intel Xeon).", "G₀W₀@r²SCAN quasiparticle energies with the basis correction, with their ground state (5 atoms, 128 k-points, 127 bands, 100 eV screening cutoff): 56 s on 4 vCPUs (Intel Xeon).", "r²SCAN single point with band energies (5 atoms, 128 k-points, bands at 12 k-points): 2 s on 4 vCPUs (AMD EPYC).", "r²SCAN+SOC single point with band energies (5 atoms, 128 k-points, with a search for the band edges over many further k-points): 47 s on 4 vCPUs (Intel Xeon).", "Together these used 28 vCPU-minutes."]}}